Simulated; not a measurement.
{"formula": "ScTiN2", "space_group": "R-3m", "property": "surface energy and work function", "of": {"face": "(1 0 -1 4)", "termination": "ScTiN2, with ScTiN2 at 2.18 Å beneath it as cut"}, "method": {"name": "r²SCAN on a slab", "program": "dft", "known_error": "In our r²SCAN tests, work functions were 0.2 eV too low on average and up to 0.7 (37 faces of 16 crystals), and five elements' mean surface energies within 21% of measurement; compounds' are untested."}, "notes": ["Those differ slightly, which adds to the error of any difference between the runs, and can by itself fail a check.", "The surface stress is rough: in our test on one face of a metal, it went from 0.8 to 1.9 N/m with the mesh and the thickness.", "The slab is bare and stoichiometric. A learned potential (PET-OMat) chose its cut and starting positions, from which r²SCAN relaxed it. A reconstruction may have been missed, and no other thickness was tried."], "values": {"surface_energy_J_per_m2": 1.41, "work_function_eV": 2.44, "tensile_surface_stress_averaged_over_directions_N_per_m": 3.5, "outer_atoms_move_out_from_slab_middle_A": {"N": 0.0, "Ti": -0.17, "Sc": -0.01}}, "structure": {"cell": {"a": 3.068, "c": 15.154}, "sites": [["Sc", "3a", 0, 0, 0], ["Ti", "3b", 0, 0, 0.5], ["N", "6c", 0, 0, 0.2454]], "relaxed_in": "r²SCAN", "starting_structure": "a calculated one, made by putting other elements into a structure from the Materials Project or the Crystallography Open Database and relaxing it with the learned potential PET-OMat", "slab": {"atoms": 28, "thickness_A": 15.2, "surface_cell": {"a": 3.07, "b": 6.17, "gamma": 90.0}}}, "ground_state": {"method": "r²SCAN", "program": "dft", "energy_above_hull_meV_per_atom": 0, "magnetic_order": "none"}, "notes_on_the_results": {"notes": ["The cut breaks 21.1 Sc–Ti (3.08 Å), 10.6 Sc–N (2.22 Å), 10.6 Sc–Sc (3.07 Å), 10.6 Ti–N (2.14 Å) and 10.6 Ti–Ti (3.07 Å) bonds per nm², for the two new faces together."]}, "run_times": {"this_property": ["The learned potential PET-OMat, first guess at the structure, which DFT may not use (4 atoms): 11 s on 4 vCPUs (AMD EPYC).", "The learned potential PET-OMat, screening and relaxations of candidate slabs, 3 runs (at most 112 atoms): from 24 s (1 face) to 53 s (12 faces) on 16 vCPUs, summing to 1.8 min.", "r²SCAN relaxation in a fixed cell (28 atoms, 72 k-points, cell with vacuum, 5 steps): 18 s on 16 vCPUs (AMD EPYC).", "r²SCAN single point (28 atoms, 162 k-points, cell with vacuum): 46 s on 16 vCPUs (AMD EPYC).", "r²SCAN single point (4 atoms, 4,860 k-points): 29 s on 4 vCPUs (Intel Xeon 6975P-C).", "r²SCAN relaxation in a fixed cell, 3 runs (cell with vacuum): from 23 s (24 atoms, 84 k-points, 6 steps) to 59 s (48 atoms, 42 k-points, 5 steps) on 16 vCPUs (AMD EPYC), summing to 2.3 min.", "r²SCAN single point, 4 runs: from 21 s (8 atoms, 2,475 k-points) to 71 s (24 atoms, 198 k-points, cell with vacuum) on 16 vCPUs (AMD EPYC), summing to 2.4 min.", "r²SCAN single point (4 atoms, 4,950 k-points): 60 s on 4 vCPUs (Intel Xeon).", "r²SCAN single point (48 atoms, 99 k-points, cell with vacuum): 2.5 min on 16 vCPUs (AMD EPYC).", "Together these used 2.8 vCPU-hours.", "These runs were for 4 cuts of its faces together."]}}